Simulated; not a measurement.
{"formula": "Hf2Au8Al", "space_group": "Immm", "property": "plasma frequency and Fermi velocity", "method": {"name": "r²SCAN", "program": "The DFT code and BoltzTraP2 26.3.1", "known_error": "In our tests on 28 metals, its plasma frequencies missed the measured ones by 13% in the median and were mostly too high, most of all in the magnets Fe and FeSn, at 1.7 and 2.6 times the measured."}, "notes": ["BoltzTraP2 interpolated the bands from 454 irreducible k-points. The sums over the Fermi surface are at 300 K, without spin–orbit coupling. The plasma frequency is Drude's, unscreened. All electrons are taken to have one mean free path λ, which isn't calculated. Correlations that make electrons heavier are left out."], "values": {"plasma_frequency_eV": 4.43, "rms_fermi_velocity_1e5_m_per_s": 6.94, "resistivity_times_mean_free_path_1e-16_ohm_m2": 18.3, "lowest_plasma_frequency_eV": 2.63, "highest_plasma_frequency_eV": 5.64, "resistivity_times_mean_free_path_along_best_axis_1e-16_ohm_m2": 11.8, "resistivity_times_mean_free_path_along_worst_axis_1e-16_ohm_m2": 44.6}, "structure": {"cell": {"a": 4.737, "b": 6.642, "c": 12.623}, "sites": [["Hf", "4i", 0, 0, 0.2017], ["Au", "4g", 0, 0.2128, 0], ["Au", "4j", 0.5, 0, 0.3314], ["Au", "8l", 0, 0.2866, 0.3677], ["Al", "2c", 0.5, 0.5, 0]], "relaxed_in": "r²SCAN", "starting_structure": "a calculated one from the Alexandria database"}, "ground_state": {"method": "r²SCAN", "program": "dft", "energy_above_hull_meV_per_atom": 57, "magnetic_order": "none"}, "notes_on_the_results": {"notes": ["The plasma frequency is 5.64 eV along a, 4.48 along b and 2.63 along c, with a root mean square of 4.43. On their own k-mesh, these sums have 0.28 states per eV and atom at the Fermi level.", "The resistivity times λ is 11.8 × 10⁻¹⁶ Ω m² along a, 17.8 along b and 44.6 along c, with a harmonic mean of 18.3."]}, "run_times": {"this_property": ["r²SCAN single point with band energies, 5 runs (11 atoms, 240 k-points): from 13 s (bands at 77 k-points) to 41 s (bands at 320 k-points) on 16 vCPUs, summing to 2.1 min.", "BoltzTraP2, band interpolation and Boltzmann transport, 3 runs (11 atoms, 6 bands): from 7 s (77 irreducible k-points) to 9 s (454 irreducible k-points) on 4 vCPUs (AMD EPYC), summing to 24 s.", "Together these used 36 vCPU-minutes."]}}